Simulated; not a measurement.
{"formula": "YScIn2O6", "space_group": "R3", "property": "Pockels effect", "method": {"name": "r²SCAN perturbation theory for χ⁽²⁾, the Raman tensors, the Born charges and the vibrations at Γ, in a clamped cell at 0 K and at low optical frequency", "program": "The DFT code, with our own scripts for combining those by Veithen, Gonze and Ghosez's formula", "known_error": "In our tests on ten bulk crystals with gaps over 1.5 eV in r²SCAN, a main entry was typically 16% from the measured one and 0.6 to 1.3 times it, but three or four times off against films of AlN and GaN, and other entries were rougher."}, "notes": ["r is in Voigt's notation, with x along a and z along c. Symmetry gives the entries that aren't listed, and all change sign in the inverted crystal.", "Each largest value is over all polarisations of the light and directions of the field. The field's sense, which isn't given, is the one that makes r positive, and its parts' signs follow that.", "A field E changes the refractive index n by −n³rE/2.", "The remaining notes are on the crystal's structure and ground state.", "The gap in r²SCAN is typically 20 to 30% too narrow, by our tests."], "structure": {"cell": {"a": 5.528, "c": 14.673}, "sites": [["Y", "3a", 0, 0, 0], ["Sc", "3a", 0, 0, 0.493], ["In", "3a", 0, 0, 0.281], ["In", "3a", 0, 0, 0.7845], ["O", "9b", 0.0136, 0.7191, 0.391], ["O", "9b", 0.0309, 0.3575, 0.5541]], "relaxed_in": "r²SCAN", "starting_structure": "a calculated one from the Alexandria database"}, "values": {"largest_r_pm_per_V": 2.7, "largest_n3r_pm_per_V": 22.2, "largest_n3r_over_the_permittivity_along_the_field_pm_per_V": 1.39, "of_the_largest_r": {"light_polarised": "along c", "field": "along c", "electrons_part_pm_per_V": 0.14, "ions_part_pm_per_V": 2.56, "clamped_permittivity_along_the_field": 16.0, "vibrations_that_give_most": [{"frequency_cm-1": 247, "part_pm_per_V": 1.71, "kinetic_energy": "61% on O, 19% on Y and 18% on In"}, {"frequency_cm-1": 317, "part_pm_per_V": 0.68, "kinetic_energy": "61% on Sc, 21% on O and 14% on In"}, {"frequency_cm-1": 434, "part_pm_per_V": 0.39, "kinetic_energy": "97% on O"}]}, "r_pm_per_V": {"r33": 2.7, "r11": -0.69, "r22": -0.44, "r51": -0.25, "r41": 0.03, "r13": 0.03}, "electrons_parts_pm_per_V": {"r33": 0.14, "r11": -0.18, "r22": 0.21, "r51": -0.19, "r41": 0.0, "r13": -0.18}, "ions_parts_pm_per_V": {"r33": 2.56, "r11": -0.51, "r22": -0.66, "r51": -0.06, "r41": 0.03, "r13": 0.21}, "refractive_indices_for_light_polarised": {"across c": 2.074, "along c": 2.018}}, "ground_state": {"method": "r²SCAN", "program": "dft", "energy_above_hull_meV_per_atom": 58, "magnetic_order": "none"}, "notes_on_the_results": {"notes": ["The electrons' response keeps r²SCAN's own gap, which is about 3.4 eV on its k-mesh, though a mesh can miss the band edges. The cell is clamped, as above its acoustic resonances, so the part that a piezoelectric strain adds is left out.", "The product n³r is largest for about the same light and field as r.", "The ratio of n³r to the clamped permittivity along the field is largest for about the same light and field as r."]}, "run_times": {"this_property": ["r²SCAN DFPT Raman tensors and χ⁽²⁾ with their ground state (10 atoms, 3×3×3 k-mesh, 5×5×5 k-mesh for the density and further k-points of its own for the field's response): 33 s on 16 vCPUs (AMD EPYC).", "r²SCAN DFPT Γ-point phonons, permittivity and Born charges with their ground state (10 atoms, 4×4×4 k-mesh, further k-points of its own for the field's response): 22 s on 16 vCPUs (AMD EPYC).", "Together these used 15 vCPU-minutes."]}}